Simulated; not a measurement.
{"formula": "Sb2Te3", "space_group": "R-3m", "property": "barrier to an ion's migration", "of": {"ion": "Te", "charge": -2, "mechanism": "vacancy", "path": "the easiest"}, "method": {"name": "r²SCAN+rVV10 in a supercell, on paths from nudged elastic bands in the learned potential PET-MAD", "program": "The DFT code, with UPET 0.3.1 and ASE 3.30 for the paths", "known_error": "For doubly charged ions in crystals without moments we have compared only four barriers with measurements, which plain r²SCAN missed by 0.1 to 0.3 eV, three of them too low."}, "notes": ["The barrier is the least energy, above the lowest form of one isolated vacancy, at which the hops that were found join into an endless path. The energy to make the vacancy, its binding to other defects, and zero-point motion are left out.", "The potential's own values and the size corrections come from structures that the learned potential PET-MAD relaxed and DFT didn't. The potential was trained on r²SCAN, and has no notion of charge.", "Each energy has its own size correction, for the strain between the defect and its periodic copies, which the potential finds in a cell of 320 atoms.", "An element's sites are numbered in the order in which the structure lists them.", "Fixed settings of the search for hops, unless a run says otherwise: BFGS relaxes the defect's forms to 0.015 eV/Å or for 150 steps, whichever comes first. A band starts with 5 to 9 images between its ends, and has springs of 1 eV/Å² and the improved tangent. FIRE moves it to 0.3 eV/Å or for 25 steps, and then, with its top image climbing and looser limits for the others, to 0.04 eV/Å or for 80 steps. A band that passes a resting place is split there. A top image that hasn't settled is then moved on its own, by BFGS. A hop is given up if its ends relax to other places, if over 0.12 eV/Å is left on its top image, or if an atom jumps over 2.2 Å between images. In a larger cell BFGS relaxes each form and saddle to 0.01 eV/Å or for 110 steps, with a saddle kept from moving along its band. Any band still running 120 minutes into the search is stopped, and so is any relaxation at 180 minutes.", "Fixed settings of DFT's correction of a hop: it takes up to 10 quasi-Newton steps, which start from the potential's force constants and move no atom over 0.2 Å. They end once the next is predicted to change the energy by under 0.02 eV, or 0.06 after the last that is allowed, and that change is added. A saddle whose first forces reach 0.15 eV/Å (rms) is also tested by a step off it, if any step is left.", "The values leave out spin–orbit coupling.", "The remaining notes are on the crystal's structure and ground state.", "The ground state's two gaps alone don't show whether spin–orbit coupling has inverted the bands.", "Without spin–orbit coupling, a narrow gap in r²SCAN+rVV10 of a compound of Sb, Te, Hg or Tl can be too wide as well as too narrow.", "With spin–orbit coupling a gap in r²SCAN+rVV10 is usually too narrow, unless the bands are inverted, so it needn't be nearer the real one than the gap without."], "caution": "Some of these results are doubtful; see the notes after them.", "values": {"barrier_eV": 0.8, "path_crosses_the_crystal": "in the ab plane", "hops_calculated_in_DFT": [{"between": "Te2 and Te2", "length_Å": 3.88, "saddle_above_the_lowest_form_eV": 0.8}], "energy_above_the_lowest_form_eV": {"Te1": 0.0, "Te2": 0.07}, "neighbours_of_the_moving_ion": {"at_the_limiting_saddle": "2 Sb at 2.86 Å and 4 Te at 3.66 to 3.88 Å", "nearest_other_atom_there": "Sb at 4.06 Å", "nearest_Sb_there_had_they_not_moved": "3.61 to 3.73 Å", "nearest_Sb_when_it_is_on_its_lattice_site": "3 at 3.00 Å"}, "size_correction_in_the_barrier_eV": -0.02, "by_the_learned_potential_alone": {"barrier_eV": 1.04, "energies_along_the_limiting_hop_without_size_correction_eV": [0.05, 0.52, 1.03, 1.06, 0.97, 0.57, 0.26, 0.09, 0.04], "limiting_hop_bows_by_Å": 0.2}}, "structure": {"cell": {"a": 4.284, "c": 31}, "sites": [["Sb", "6c", 0, 0, 0.3971], ["Te", "3a", 0, 0, 0], ["Te", "6c", 0, 0, 0.2148]], "relaxed_in": "r²SCAN+rVV10", "starting_structure": "a measured one from the Crystallography Open Database"}, "ground_state": {"method": "r²SCAN+rVV10", "program": "dft", "energy_above_hull_meV_per_atom": 0, "magnetic_order": "none"}, "notes_on_the_results": {"notes": ["The supercell has 80 atoms and repeats every 14.3 Å, with the crystal's lattice held. The vacancy is made by removing Te²⁻, against a uniform background charge, so no polaron goes with it. The crystal's gap is too narrow to tell whether the vacancy keeps that charge, or passes some of it to the bands.", "As the potential relaxes it, without DFT, the vacancy is lowest at Te1. It is 0.03 eV higher at Te2.", "On the potential's vacancy and saddle, r²SCAN+rVV10 found forces of 0.14 eV/Å (rms). Relaxing them in r²SCAN+rVV10 moved atoms by up to 0.14 Å. That took 1 step for the vacancy and 2 steps for the saddle.", "Joining hops into one network in all three directions takes 1.42 eV without a size correction, by a calculation that rests partly on structures which only the potential relaxed.", "To the potential this lattice is squeezed, with a mean pressure of 0.9 GPa, which can shift its own values.", "In the supercell the potential has 1.06 eV for the saddle that limits its own easiest path, and on the same structures, with no atom moved, a second potential, PET-OMat, has 0.86 eV.", "The search follows a limited number of forms and hops, and can miss a lower path. Of 6 candidate hops, all were followed to a saddle.", "The remaining notes are on the crystal's structure and ground state.", "Learned potentials relaxed some other structures of this formula and put them higher, and DFT didn't calculate them, so one may still be lower."]}, "run_times": {"this_property": ["The learned potential PET-MAD, relaxations and nudged elastic bands for a vacancy's hops (79 atoms, at least 6 paths, minima and saddles relaxed again with 319 atoms): 7.2 min on 16 vCPUs (Intel Xeon).", "The learned potential PET-MAD, finite-difference Hessian to precondition DFT's steps, 3 runs (79 atoms): 1.8 to 1.9 min each on 4 vCPUs (AMD EPYC), summing to 5.6 min.", "r²SCAN+rVV10 single point, 8 runs (79 atoms, 4 k-points, charged cell): 45 s to 6.8 min each on 16 vCPUs, summing to 19 min.", "Together these used 7.4 vCPU-hours."]}}